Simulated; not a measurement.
{"material": "amorphous Hf₀.₈B₀.₂O₁.₉ on GaN", "family": "amorphous insulators on GaN and silicon carbide", "design": {"channel": "GaN", "host": "Hf", "guest": "B", "share": 0.2, "nitrogen": 0}, "what": "band alignment of amorphous Hf₀.₈B₀.₂O₁.₉ on GaN(0001)", "method": "The line-up is the mean of 10 stacks in r²SCAN, and the insulator's edges are the median of 6 vibrating cells in dielectric-dependent PBE0. All were quenched with the learned potential PET-MAD. The channel's edges are HSE06's, with spin–orbit coupling. The code is our DFT code, but for the channel's lattice and spin–orbit shift and the permittivity, which are VASP's. The interfaces are abrupt, with no interlayer. A stack has a gap if r²SCAN gives it over 0.3 eV at its one k-point. The others are averaged in, and the barriers are unsound if they are the majority. The optical permittivity is from r²SCAN in VASP.", "check_against_measurements": {"summary": "Barriers for holes were compared with 18 photoemission values from three groups, mostly of simple oxides on GaN. A change of insulator within one group's values was 0.63 eV off, against 1.03 eV for predicting no change, but among the metal oxides alone it was hardly better than predicting no change. Barriers for electrons failed the same check (1.6 eV off, no better than no change), and oxynitrides, the interface's own dipole and the other properties are unchecked.", "properties": {"barrier for holes": {"bar": "missed, with an error in a change of 0.63 eV, where 0.5 was allowed and predicting no change gives 1.03", "least_change_taken_as_resolved": "0.65 eV"}}, "failed": {"barrier for electrons": "an error in a change of 1.63 eV, against a bar of 0.50 and 1.60 for predicting no change"}}, "known_limit": "Against 12 measured cases on GaN and SiC, ten of this method's conduction edges were within about 0.8 eV, as often high as low. MgO's was about 3 eV too low, and that of an oxide of Al and Ti 1.5 eV too high. So a change in the barrier for electrons between insulators was no better than predicting none.", "caveats": ["By our own rule, a cell is partly crystallised if its cations' strongest Bragg peak is over half a perfect crystal's. Glassy ones have 0.15 to 0.4 of it, and some lie between.", "The hybrid's gaps of these glasses can miss those of real films by about 2 eV either way. Silica's is 9.9 eV against a measured 8.9 (Afanas'ev and Stesmans, 2000), and MgO's barriers on GaN are 2.3 eV for holes and 0.1 for electrons, against a measured 1.2 and 2.8 (Supardan and colleagues, 2019)."], "against_photoemission": "This very pair wasn't compared. In the check's HfO₂ on GaN, the barrier for holes is 0.31 eV above the median of 2 series of measurements (whose values span 1.3 eV). This design may miss by another amount.", "percent_of_stacks_with_a_gap": 100.0, "channel_gap_ev": 3.154, "values": {"electron_barrier_ev": 2.067, "hole_barrier_ev": 1.1, "insulator_gap_ev": 6.321, "density_g_cm3": 7.799, "optical_permittivity": 3.772}, "standard_errors_of_sampling": {"electron_barrier_ev": 0.135, "hole_barrier_ev": 0.117, "insulator_gap_ev": 0.116, "density_g_cm3": 0.059, "optical_permittivity": 0.03}, "partly_crystallised_but_counted_with_the_rest": {"stacks": "0 of 10", "cells_of_the_glass": "0 of 6"}, "definitions": "The barrier for holes is the channel's valence edge less the insulator's, and that for electrons is the insulator's conduction edge less the channel's. By our own rule, the glass's valence edge passes over one filled level for every 20 anions, which in oxides usually puts it 0.2 to 0.7 eV under the highest, and with nitrogen can put it further. Its conduction edge passes over up to as many empty levels that are spread over fewer than ten atoms.", "run_times": ["r²SCAN and HSE06 on the channel's crystal in our DFT code (4 atoms): 11 s on 16 vCPUs (Intel Xeon).", "melt, quench and vibrations of the glass with PET-MAD, 6 runs (116 atoms): 1,076 to 4,463 s each on 4 vCPUs (AMD EPYC, Intel Xeon).", "r²SCAN relaxation of the glass in our DFT code, 6 runs (116 atoms): 196 to 1,174 s each on 16 vCPUs (AMD EPYC, Intel Xeon).", "levels of the glass in our DFT code, once with HSE06 and twice with dielectric-dependent PBE0, 6 runs (116 atoms): 834 to 1,668 s each on 16 vCPUs (Intel Xeon).", "melt and quench of the insulator on the channel with PET-MAD, 10 runs (293 atoms): 822 to 1,838 s each on 16 vCPUs (AMD EPYC, Intel Xeon).", "r²SCAN relaxation of the stack in our DFT code, 10 runs (383 atoms): 527 to 938 s each on 16 vCPUs (AMD EPYC, Intel Xeon)."]}